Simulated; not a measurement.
{"formula": "Cs2PbHgO4", "space_group": "C2", "property": "band gap", "method": {"name": "HSE06, without phonons or spin–orbit coupling, but for the values that name the coupling", "program": "dft", "known_error": "In our tests on 150 semiconductors to which it gave 1 to 4 eV, HSE06 missed the measured gap by 0.3 eV on average, and was up to about 1 eV too narrow in ionic ones."}, "notes": ["HSE06's band edges were sought on its k-mesh, at points where the ground state's bands lie at or near their edges, and where its own levels pointed to a narrower gap. So a place that symmetry doesn't fix is usually taken from those bands, and is only rough.", "The change that spin–orbit coupling makes to the gap is from HSE06 made self-consistent with it.", "Coordinates of k are in the reciprocal axes of the conventional cell."], "structure": {"cell": {"a": 8.8, "b": 8.244, "c": 6.408, "beta": 130.89}, "sites": [["Cs", "2a", 0, 0, 0], ["Cs", "2b", 0, 0.2362, 0.5], ["Pb", "2a", 0, 0.5169, 0], ["Hg", "2b", 0, 0.7108, 0.5], ["O", "4c", 0.1371, 0.6846, 0.9072], ["O", "4c", 0.2305, 0.4223, 0.375]], "relaxed_in": "r²SCAN", "starting_structure": "a calculated one from the Alexandria database"}, "values": {"band_gap_eV": 2.62, "gap_type": "indirect", "valence_top_at": "near k = (0.63, 0, −0.45)", "conduction_bottom_at": "Γ", "least_direct_gap_eV": 2.76, "least_direct_gap_at": "Γ", "band_gap_with_spin_orbit_eV": 2.6, "least_direct_gap_with_spin_orbit_eV": 2.77}, "ground_state": {"method": "r²SCAN", "program": "dft", "energy_above_hull_meV_per_atom": 36, "band_gap_eV": 1.69, "band_gap_with_spin_orbit_eV": 1.68, "magnetic_order": "none"}, "run_times": {"this_property": ["HSE06 single point with band energies, 2 runs (8 atoms): 13 s (3×3×3 k-mesh, bands at 1 k-point) and 21 s (60 k-points, bands at 6 k-points) on 16 vCPUs (Intel Xeon).", "HSE06+SOC single point with band energies (8 atoms, 3×3×3 k-mesh, bands at 1 k-point): 54 s on 16 vCPUs (Intel Xeon).", "Together these used 23 vCPU-minutes."]}}